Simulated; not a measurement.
{"formula": "Na2InGaF6", "space_group": "R3", "property": "refractive index and optical absorption", "method": {"name": "r²SCAN by independent particles, moved to HSE06's gap, without excitons, local fields, phonons or spin–orbit coupling", "program": "dft", "known_error": "In our tests on 54 crystals with direct gaps over 1.2 eV, it missed the refractive index measured below the gap by 3% on average, while Abbe numbers were about a quarter too high, and absorption near the edge was often only half the measured."}, "notes": ["The onsets rest on HSE06's gap, which is too narrow in such halides, and leave out excitons, which lower a real edge and so take back part of that error. In our tests on five, that gap lay from 1.5 eV under the measured edge of absorption to 0.3 above it.", "Coordinates of k are in the reciprocal axes of the conventional cell.", "The remaining notes are on the crystal's structure and ground state.", "The gap of a halide in r²SCAN is typically 25 to 35% too narrow, by our tests."], "structure": {"cell": {"a": 5.675, "c": 15.965}, "sites": [["Na", "3a", 0, 0, 0], ["Na", "3a", 0, 0, 0.4702], ["In", "3a", 0, 0, 0.2105], ["Ga", "3a", 0, 0, 0.6693], ["F", "9b", 0.0522, 0.7648, 0.5932], ["F", "9b", 0.0647, 0.3684, 0.3958]], "relaxed_in": "r²SCAN", "starting_structure": "a calculated one from the Alexandria database"}, "values": {"refractive_index_at_long_wavelengths": 1.59, "electronic_permittivity": 2.52, "refractive_index_at_589_nm": 1.62, "refractive_index_at_589_nm_by_polarisation": {"across c": 1.62, "along c": 1.64}, "birefringence_at_long_wavelengths": 0.01, "birefringence_at_589_nm": 0.019, "abbe_number": 22, "onset_of_direct_absorption_at_1_per_μm_eV": 4.72, "onset_above_band_gap_eV": 0.31, "onset_of_direct_absorption_at_10_per_μm_eV": 4.93, "direct_absorption_at_589_nm_per_μm": 0, "efficiency_of_an_ideal_solar_cell_0.5_μm_thick_by_direct_absorption_percent": 0.0}, "ground_state": {"method": "r²SCAN", "program": "dft", "energy_above_hull_meV_per_atom": 60, "magnetic_order": "none"}, "notes_on_the_results": {"notes": ["Every transition is moved up by 0.72 eV, which makes the least direct gap 4.72 eV, as in HSE06. The band gap in HSE06 is 4.41 eV, and without phonons nothing is absorbed between the two.", "The transition across r²SCAN's least direct gap, at the zone-boundary point k = (0, 0, 1.5), is allowed: its Kane energy 2|p|²/m is 2.38 eV, as a mean over polarisations (0.00 across c and 7.2 along c).", "Some polarisation reaches 1 per μm at 4.72 eV, and at 5.06 eV all of them do, a spread of 0.34 eV. By axis, it is first reached at 5.06 eV across c and 4.72 eV along c.", "Up to 12 eV, the mean ε₂, smoothed by 0.1 eV, has peaks of 4.5 at 5.4 eV, 3.0 at 5.9 eV, 1.5 at 8.6 eV and 0.82 at 11.1 eV."]}, "run_times": {"this_property": ["HSE06 single point with band energies (10 atoms, 50 k-points, bands at 3 k-points): 10 s on 16 vCPUs (AMD EPYC).", "r²SCAN single point with independent-particle optics (10 atoms, 5×5×5 k-mesh, 75 bands, k·p interpolation between the k-points): 32 s on 4 vCPUs (Intel Xeon).", "r²SCAN single point with independent-particle optics (10 atoms, 5×5×5 k-mesh, 1 k-point for the optics, 19 empty bands): 20 s on 4 vCPUs (Intel Xeon).", "Together these used 6.1 vCPU-minutes."]}}